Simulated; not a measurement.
{"formula": "ScTeSe4", "space_group": "C2/m", "property": "one free layer's structure and bands, and the energy to peel it off the crystal", "method": {"name": "r²SCAN+rVV10", "program": "dft", "known_error": "In our tests its exfoliation energies lay within the wide scatter of measurements for three crystals and 35% under the one measurement for a fourth, and of gapless layers only graphene has been compared, whose work function it put 0.3 eV too low."}, "notes": ["The layer's values leave out spin–orbit coupling.", "The shortest contact between the crystal's layers is Se–Se.", "The layer was relaxed with about 14 Å of vacuum between its images, keeping its symmetry, and wasn't tested for distortions or unstable vibrations. Its cell is converged to about 0.3% by its stress, with any steps made between relaxations in fixed cells.", "The space group and the ground state are the bulk crystal's, as are the sizes of the errors in the later notes, though their warnings about the method hold for the layer too."], "structure": {"free_layer": {"layer_group_in_its_standard_setting": "p2/m11", "cell": {"a": 3.792, "b": 6.685, "gamma": 90.0}, "columns": ["element", "x", "y", "height_Å"], "atoms": [["Sc", 0.0, 0.0, 0.0], ["Te", 0.5, 0.5, 0.0], ["Se", 0.0, 0.3257, -1.615], ["Se", 0.5, 0.8317, -1.553], ["Se", 0.5, 0.1683, 1.553], ["Se", 0.0, 0.6743, 1.615]], "relaxed_in": "r²SCAN+rVV10"}, "bulk_crystal": {"cell": {"a": 12.078, "b": 3.825, "c": 6.755, "beta": 96.62}, "sites": [["Sc", "2a", 0, 0, 0], ["Te", "2d", 0, 0.5, 0.5], ["Se", "4i", 0.135, 0, 0.3532], ["Se", "4i", 0.3728, 0, 0.1378]], "relaxed_in": "r²SCAN+rVV10", "starting_structure": "a calculated one from the Alexandria database"}}, "values": {"exfoliation_energy_meV_per_Å2": 20.1, "exfoliation_energy_meV_per_atom": 86, "layer_band_gap_eV": 0.0, "layer_states_at_fermi_level_per_eV_per_atom": 0.6, "layer_work_function_eV": 6.15, "layer_magnetic_order": "none", "layer_thickness_between_outermost_nuclei_Å": 3.23, "layer_strain_when_freed_percent": {"least": -1.0, "greatest": -0.9}, "layer_spacing_in_the_crystal_Å": 6.0, "shortest_contact_between_layers_Å": 3.37}, "ground_state": {"method": "r²SCAN+rVV10", "program": "dft", "energy_above_hull_meV_per_atom": 109, "magnetic_order": "none"}, "run_times": {"this_property": ["r²SCAN+rVV10 single point, 10 runs (6 atoms): from 15 s (120 k-points, spin-polarised, cell with vacuum) to 45 s (1,320 k-points) on 16 vCPUs (AMD EPYC), summing to 4.6 min.", "r²SCAN+rVV10 single point, 2 runs (6 atoms, cell with vacuum): 26 s (120 k-points) and 26 s (135 k-points) on 4 vCPUs (AMD EPYC).", "r²SCAN+rVV10 relaxation in a fixed cell, 4 runs (6 atoms, 120 k-points, cell with vacuum): from 13 s (5 steps) to 18 s (4 steps) on 16 vCPUs (AMD EPYC), summing to 60 s.", "r²SCAN+rVV10 single point with band energies (6 atoms, 135 k-points, bands at 162 k-points, cell with vacuum): 15 s on 16 vCPUs (AMD EPYC).", "Together these used 97 vCPU-minutes."]}}